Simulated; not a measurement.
{"formula": "Ca4Pt2Ag", "space_group": "R-3m", "property": "relaxed structure and formation energy", "method": {"name": "r²SCAN", "program": "our DFT code", "known_error": "On alloys and other crystals with few anions or none in our tests, it missed measured formation enthalpies by 0.05 eV per atom and volumes by 1.5% on average. Its competing phases and elements may have used any of our builds. Put on one zero, their energies agreed within 0.13 meV per atom in nine of ten, but about one magnetic run in fifty ended in another state."}, "notes": ["A learned potential took the relaxation's first steps, and DFT finished it. No distortion of lower symmetry was looked for, except any that an order of spins or orbitals brings, so the crystal may be unstable against one.", "The values with spin–orbit coupling rest on a further run, with no atom moved. All the others leave it out. In our tests on six compounds, our DFT code and VASP differed by 0.01 eV per atom on average in the coupling's effect on the formation energy.", "The hull is built from a list of measured and predicted phases of these elements, in the same method. Most of those were relaxed by a learned potential and then loosely by DFT, which in a few left the potential's cell as it was.", "In our tests the cohesive energies of 22 transition metals missed by 0.4 eV per atom on average, and a compound carries its elements' errors in proportion.", "The states at the Fermi level are averaged over about 0.1 eV.", "A label such as Ca1 counts that element's sites, in the structure's order.", "The formation energy is relative to fcc Ca, fcc Pt and fcc Ag.", "Our list of phases has no other structure of this formula, so none was compared."], "values": {"formation_energy_eV_per_atom": -0.717, "energy_above_hull_meV_per_atom": 21, "cohesive_energy_eV_per_atom": 3.94, "band_gap_eV": 0.0, "states_at_fermi_level_per_eV_per_atom": 0.37, "unenhanced_sommerfeld_coefficient_mJ_per_K2_per_mol_of_atoms": 0.88, "density_g_per_cm3": 6.31, "volume_Å3_per_atom": 24.74, "magnetic_order": "none", "formation_energy_with_spin_orbit_eV_per_atom": -0.687, "band_gap_with_spin_orbit_eV": 0.0, "states_at_fermi_level_with_spin_orbit_per_eV_per_atom": 0.39, "dimensions_of_bonding": 3, "is_polar": false, "nearest_neighbours_Å": {"Ca–Pt": 3.0, "Ca–Ag": 3.08}, "neighbours": {"Ca1": "4 Pt (1 at 3.00 and 3 at 3.09 Å), 1 Ag at 3.10 Å and 6 Ca (3 at 3.43 and 3 at 3.50 Å)", "Ca2": "4 Pt (3 at 3.00 and 1 at 3.07 Å), 3 Ag at 3.08 Å and 3 Ca at 3.50 Å", "Pt": "8 Ca (4 at 3.00, 1 at 3.07 and 3 at 3.09 Å) and 3 Ag at 3.48 Å", "Ag": "8 Ca (6 at 3.08 and 2 at 3.10 Å) and 6 Pt at 3.48 Å"}, "lowest_mixture_of_other_formulas": [{"formula": "Ca2PtAg", "space_group": "P2_1/m", "share_of_atoms": 0.381, "formation_energy_eV_per_atom": -0.675, "structure_is_from": "Alexandria"}, {"formula": "Ca5Pt2Ag", "space_group": "I4/mcm", "share_of_atoms": 0.381, "formation_energy_eV_per_atom": -0.693, "structure_is_from": "Alexandria"}, {"formula": "Ca3Pt2", "space_group": "R-3", "share_of_atoms": 0.238, "formation_energy_eV_per_atom": -0.911, "structure_is_from": "the Materials Project"}], "energy_above_that_mixture_meV_per_atom": 21}, "structure": {"cell": {"a": 4.98, "c": 24.184}, "sites": [["Ca", "6c", 0, 0, 0.128], ["Ca", "6c", 0, 0, 0.379], ["Pt", "6c", 0, 0, 0.2522], ["Ag", "3a", 0, 0, 0]], "relaxed_in": "r²SCAN", "before_relaxation": {"source": "a calculated one from the Alexandria database", "space_group": "R-3m", "cell": {"a": 5.029, "c": 24.235}, "sites": [["Ca", "6c", 0, 0, 0.1281], ["Ca", "6c", 0, 0, 0.3791], ["Pt", "6c", 0, 0, 0.2521], ["Ag", "3a", 0, 0, 0]]}}, "notes_on_the_results": {"notes": ["No lower state came from starting with parallel spins."]}, "run_times": {"relaxation_and_ground_state": ["The learned potential PET-MAD, first guess at the structure, which DFT may not use (7 atoms): 15 s on 4 vCPUs (AMD EPYC).", "Our DFT code, r²SCAN single point, 5 runs (7 atoms): from 8 s (196 k-points, light settings) to 15 s (196 k-points, spin-polarised, light settings) on 4 vCPUs (AMD EPYC), summing to 59 s.", "Our DFT code, r²SCAN relaxation (7 atoms, 256 k-points, 4 steps): 20 s on 4 vCPUs (AMD EPYC).", "Our DFT code, r²SCAN single point with band energies (7 atoms, 256 k-points, bands at 150 k-points): 14 s on 4 vCPUs (AMD EPYC).", "Our DFT code, r²SCAN single point with density of states (7 atoms, 108 k-points, 864-point k-mesh for the density of states): 15 s on 4 vCPUs (AMD EPYC).", "Our DFT code, r²SCAN+SOC single point with density of states (7 atoms, 108 k-points, 864-point k-mesh for the density of states): 16 s on 16 vCPUs (AMD EPYC).", "Together these used 12 vCPU-minutes."]}}